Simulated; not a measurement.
{"formula": "MnCoZn4", "space_group": "C2/m", "property": "Bader charges", "method": {"name": "r²SCAN, with Bader's analysis of the density", "program": "our DFT code", "known_error": "In our tests on over 100 crystals, our DFT code's and VASP's mean charges of an element differed by 0.01 e in the median, and by about 0.3 e at most, in perchlorates, where our DFT code's match a calculation with all the electrons."}, "notes": ["A Bader charge is not an oxidation state: in a salt it's usually smaller, and in an alloy it also counts how the atoms share the space.", "Our own script averages the atoms' charges, and gives any maximum of the density on a bond between two like atoms of a non-metal or metalloid to those atoms.", "Electrons between the atoms, as in an electride, count as an atom's unless the density has a maximum there.", "The remaining notes are on the crystal's structure and ground state.", "r²SCAN puts the magnetic metals Cr, Fe and Co too low in energy beside many of their compounds, so one that has been made can seem unstable, most of all where that element is among its competing phases.", "r²SCAN can give a metal moments that are too large, or that the real one lacks, and can choose the wrong order."], "caution": "The crystal's structure or ground state is in some doubt; see the notes after the results.", "values": {"mean_charges_e": {"Mn": 0.52, "Co": -0.11, "Zn": -0.1}, "mean_basin_volumes_Å3": {"Mn": 12.3, "Co": 13.5, "Zn": 13.5}}, "structure": {"cell": {"a": 8.955, "b": 4.192, "c": 5.246, "beta": 125.93}, "sites": [["Mn", "2a", 0, 0, 0], ["Co", "2c", 0, 0, 0.5], ["Zn", "4i", 0.3305, 0, 0.0609], ["Zn", "4i", 0.3361, 0, 0.5626]], "relaxed_in": "r²SCAN", "starting_structure": "a calculated one from the Alexandria database"}, "ground_state": {"method": "r²SCAN", "program": "our DFT code", "energy_above_hull_meV_per_atom": 51, "magnetic_order": "antiferromagnetic"}, "notes_on_the_results": {"notes": ["The remaining notes are on the crystal's structure and ground state.", "In its magnetic order, a distortion strains the crystal by up to 0.7%, which is averaged out in the structure that is given."]}, "run_times": {"this_property": ["Our DFT code, r²SCAN single point with Bader charges (12 atoms, 600 k-points, spin-polarised): 56 s on 16 vCPUs (AMD EPYC)."]}}